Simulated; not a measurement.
{"formula": "Tl6MnCl8", "space_group": "Fm-3m", "property": "magnetic ordering temperature, exchange couplings and magnons", "method": {"name": "r²SCAN+U+rVV10 (U = 1.7 eV on Mn) fit to collinear orders' energies, with a classical Monte Carlo", "program": "The DFT code and UppASD 6.0.2", "known_error": "On oxides and fluorides with a U it was mostly too low, and came within a quarter of the measured ordering temperature for 7 of 9 in our first test but only 1 of 11 in a second, where it gave 0.1 to 2 times the measured one, and it was far too high for a ferromagnetic iodide."}, "notes": ["These values belong to the calculated collinear order, which may well not be the real one, and another order would have others.", "The couplings are from the energies of collinear orders, with the relaxed crystal held. 4 runs were made, in cells of up to 30 atoms. The k-meshes have 16 to 18 points.", "The model leaves out anisotropy, which can hold a collinear order against a small gain.", "The Curie–Weiss temperature is much rougher than an ordering temperature, and can have the wrong sign where couplings compete.", "A coupling's neighbours are the number of such pairs that an atom of its first site has, on average.", "With the same couplings, quantum spins S would have mean-field and Curie–Weiss temperatures (S + 1)/S times as large as these classical ones.", "With a U the couplings and magnons may still be too strong. Classical spins order too low, which can hide that in the temperature.", "The values leave out spin–orbit coupling.", "The remaining notes are on the crystal's structure and ground state.", "In our tests on five chlorides and bromides, the gap in r²SCAN with a U was up to 1.5 eV too narrow.", "With spin–orbit coupling a gap in r²SCAN+U+rVV10 is usually too narrow, so it needn't be nearer the real one than the gap without.", "r²SCAN+U+rVV10 can choose the wrong magnetic order, or give one to a crystal that really has none."], "caution": "Some of these results are doubtful; see the notes after them.", "values": {"curie_temperature_K": null, "mean_field_temperature_K": null, "curie_weiss_temperature_K": -1.5, "model_keeps_the_order": false, "magnon_bandwidth_meV": null, "mean_spins_with_what_they_induce_μB": {"Mn": 5.0}, "chief_couplings": [{"pair": "Mn–Mn", "distance_Å": 8.88, "neighbours": 12, "J_meV": -0.03}]}, "structure": {"cell": {"a": 12.555}, "sites": [["Tl", "24d", 0, 0.25, 0.25], ["Mn", "4a", 0, 0, 0], ["Cl", "8c", 0.25, 0.25, 0.25], ["Cl", "24e", 0.2053, 0, 0]], "relaxed_in": "r²SCAN+U+rVV10 (U = 1.7 eV on Mn)", "starting_structure": "a calculated one, made by putting other elements into a structure from the Materials Project or the Crystallography Open Database and relaxing it with the learned potential PET-OMat"}, "ground_state": {"method": "r²SCAN+U+rVV10", "program": "dft", "energy_above_hull_meV_per_atom": 55, "magnetic_order": "ferromagnetic", "kind_of_order_is_decided_in_this_method": false}, "notes_on_the_results": {"notes": ["They are fitted to E = −Σ J e·e over pairs of unit vectors, so a positive J favours parallel spins. There is 1 coupling, out to 8.9 Å, which takes in those of longer bonds. The fit misses the energies by 0.01 meV per spin, where those energies span 0.27 meV per spin. One of the orders lies 0.26 meV per spin below the calculated order.", "All of one atom's couplings add up to: Mn −0.40 meV.", "Cooled in UppASD, the model ends in a spiral or canted state, 0.27 meV per spin below this order. In that state the Mn–Mn pairs at 8.88 Å that are parallel in this order have a mean cosine of −0.33.", "In a classical Monte Carlo (UppASD) the cooled state orders at 0.18 K, against 0.51 K in mean field. Since that state isn't the collinear order that was calculated, neither of its temperatures is given as a value. In one direction its order has next to no stiffness, since its layers or chains are hardly coupled or since couplings cancel, and a lone layer or chain of such spins never quite orders. So the Monte Carlo's figure is only an estimate: the temperature at which the order spreads across the finite sample that was simulated, or across one of its layers. Whether and where the real crystal orders would depend on its anisotropy and on quantum fluctuations, which are left out.", "The remaining notes are on the crystal's structure and ground state.", "The magnetic order is undecided, since the lowest states are too close to rank with confidence. The spins lie 8.9 Å or more apart and hardly couple, so they would be paramagnetic at all but the lowest temperatures.", "The gap depends on the order: in r²SCAN+U+rVV10 and on the same k-points, another state, with opposed spins and no net moment, has a gap that is 0.07 eV wider."]}, "run_times": {"this_property": ["r²SCAN+U+rVV10 single point, 4 runs (30 atoms, spin-polarised): from 9 s (18 k-points) to 17 s (16 k-points) on 16 vCPUs, summing to 53 s.", "UppASD, classical Heisenberg Monte Carlo temperature scan with the model's ground state (1 spin and 6 couplings per cell, supercells of some thousands of spins): 25 s on 16 vCPUs (Intel Xeon).", "Together these used 21 vCPU-minutes."]}}